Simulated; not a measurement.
{"step": "CoH(PF3)4* → CoH(PF3)3* + PF3*", "covered_by": "I*, 6 in the cell, or 3.8 a nm²", "face": "CoSi(100)", "about": "Part of a network of reactions for the thermal atomic layer deposition of CoSi on itself. The slab was cut from the crystal at rev-vdW-DF2's lattice (a = 4.419 Å), and is 7.5 Å thick, with its lowest 50% of atoms held and Co and Si outermost. In rev-vdW-DF2 it had the lowest surface energy, by only 1 to 3%, of 29 endings of 6 low-index faces that aren't polar, each in its smallest cell, at chemical potentials midway between those of the film's equilibria with its two neighbouring solids. In rev-vdW-DF2's tests of this slab with Cl, CO and an adatom, a finer k-mesh than the energies' moved an energy of adsorption by up to 0.008 eV (0.5%), a wider cell (where the site was the same) by 0.005 eV (0.3%), and more held layers by 0.01 eV (0.7%), where the percentages are of those energies' mean size. The clean slab has no moment in rev-vdW-DF2, but r²SCAN+rVV10 has a magnetic state that is 20 meV an atom lower, which isn't used.", "method": "Plane-wave PAW DFT in our DFT code. rev-vdW-DF2 made the structures and vibrations, from starts that learned potentials proposed, and r²SCAN+rVV10, optB88-vdW and RPBE are single points on those structures. optB88-vdW is close kin to rev-vdW-DF2, so their agreement shows little. RPBE has no dispersion, so it binds large fragments too weakly, to the slab and to each other. A star marks what is adsorbed. Energies are electronic, with no zero-point energy unless they say so. PET-MAD ran with D3 dispersion. The slab is Co64Si64, with its lowest 64 atoms held, in a cell of 1.56 nm² by 27.5 Å, with a dipole correction. Its k-mesh is 2×2 shifted for structures and 2×2 shifted for energies, which are extrapolated from a Gaussian smearing of 0.2 eV. Each energy had a search for lower electronic states. rev-vdW-DF2's also tested for a magnet, and the other methods have spin only where it found one. In a bond or a structure the slab's atoms are marked (s) and the layer's (l), and z is from the slab's highest atom under the layer alone. Atoms count as bonded within 1.22 times the sum of their covalent radii plus 0.1 Å, and hollows of different stacking aren't told apart. Wavenumbers are with the slab held still, so by the reduced mass the stretch of a bond to one of its atoms is too low, by up to about half where that atom is much the lighter. The layer is held still too, so the stretch of a heavy atom's bond to one of its light atoms can be several times too low. The layer's copies are spectators, and whatever the equation names is added to them. Every structure has that same count, which stay whole on the slab but are arranged anew, and its energy is taken against the layer alone, as its own search arranged it, which needn't be the lowest way. What is added can squeeze the spectators into the rest of a small cell, which can cost more than on a wide face at this coverage. Only a metal atom that is added, bare or in a complex, may bond to spectators, and not if one of its ligands is their like. Any other bond to one counts as another species, and so as another step. Whether such a layer would form, or last at a process's temperature, isn't tested here. Each reactant and product is at its lowest found, in a cell of its own with the whole layer. But CoH(PF3)4* was sought by landing the free molecule, so a lower form may lie behind a barrier. A path may pass through such a form, and the values still count from the given one.", "the_layer_alone_in_rev-vdW-DF2": {"copies_by_their_bonds": {"I to 1 Co and 1 Si": 6}}, "search": "The learned potential PET-MAD began 18 scans and 40 guesses with the bonds half made, tried tops in 96 further arrangements of the spectators, and refined the lowest. DFT tried 3 of its lowest paths, and a lower one may exist. Moves between sites, of the spectators too, are taken to be faster than the step.", "known_errors": ["Against 15 barriers of small molecules on Ru, Rh, Ir and NiAl, derived from measurements (three are those of functionals that match molecular beams, one of them RPBE), the mean absolute error was 0.41 eV (46% of the mean size) in rev-vdW-DF2, 0.50 (55%) in r²SCAN+rVV10, 0.35 (39%) in optB88-vdW and 0.16 (18%) in RPBE. On average rev-vdW-DF2 put the 7 from the gas 0.56 eV (77%) too low, the 5 splittings on the surface 0.29 eV (31%) too low and the 3 recombinations 0.28 eV (22%) too high. In rev-vdW-DF2, 29 differences between them of over 0.2 eV (0.87 on average) were 58% off, and 86% had the right sign. So rev-vdW-DF2 missed our pass mark (0.2 eV and 25%, with differences under 50% off and 85% right in sign). RPBE met it. Trends between faces are barely tested. No measured case had a halogen, a precursor or a large ligand, or was on Mo or a silicide.", "In all 26 whole reactions that were checked against tabulated enthalpies (of metal halides, carbonyls and RuO₄), all four methods put the way from the gaseous precursor to the film too far uphill, by a mean 1.6 to 1.9 eV a molecule (47% to 57% of the mean size). Their spread doesn't show this error, and how it's shared among the steps is unknown.", "That check is of clean faces. Among spectators only two values were checked, water's binding among O on Ru and CO's barrier to burning among O on Rh (with 0.44 of a layer, against the measured 0.5), and the mean absolute error was 0.18 eV (20% of the mean size) in rev-vdW-DF2, 0.33 (37%) in r²SCAN+rVV10, 0.18 (21%) in optB88-vdW and 0.27 (30%) in RPBE. These are too few for a pass.", "A lower arrangement may exist. A fragment that is no step's reactant has seldom had such a start.", "Of 161 random states and tops on covered faces, a search twice as long from another seed found one lower by over 0.1 eV for 29 (18%), by 1.12 eV at most, and only a higher one for 25. It found one for 1 of the 2 that had none.", "In 14 random cases with no spin in the narrower cells, VASP's r²SCAN+rVV10 gave the saddles' heights over their two ends within 0.008 eV of this program's on average (1.0% of their mean size), and 0.04 eV at worst."], "outcome": "The top is a saddle that was converged on DFT's forces, with a negative curvature along its mode. DFT relaxations from its two sides gave the structures before and after it. Those could stop at 0.05 eV/Å, so either may be a shelf and no true minimum.", "top_above_the_reactants_eV": {"covered": {"rev-vdW-DF2": 1.33, "r²SCAN+rVV10": 1.53, "optB88-vdW": 1.27, "RPBE": 2.6, "range": "1.33 eV, 79% of their mean size (0.26 eV without RPBE)"}}, "top_above_the_free_molecule_eV": {"covered": {"rev-vdW-DF2": 0.62, "r²SCAN+rVV10": 0.63, "optB88-vdW": 0.27, "RPBE": 3.04, "range": "2.77 eV, 243% of their mean size (0.36 eV without RPBE)", "signs": "agree"}}, "rates": {"about": "By transition-state theory, at kT/h over the highest in free energy of the top and the two sides, with no tunnelling, diffusion or count of equivalent paths. Where two fragments meet, a constant is per site, and is to be multiplied by both coverages. The adsorbate's atoms vibrate harmonically on a rigid slab, with imaginary modes and those under 50 cm⁻¹ raised to that, which understates the entropy of what is loosely bound. They leave out the layer's own vibrations and the entropy of its arrangements. The products apart have no energy here, so no rise to them is counted.", "°C": [200, 300, 400], "forward": {"rev-vdW-DF2_zero_point_change_to_the_top_eV": -0.07, "rev-vdW-DF2_prefactor_over_the_top_at_300_°C_per_s": "1.1e+12", "log10_rate_constant_per_s": {"rev-vdW-DF2": [-1.4, 1.0, 2.7], "r²SCAN+rVV10": [-3.6, -0.8, 1.1], "optB88-vdW": [-0.8, 1.5, 3.1], "RPBE": [-15.0, -10.2, -6.9], "range": [14.2, 11.7, 10.0], "range_without_RPBE": [2.8, 2.3, 2.0]}}, "from_the_gas": {"about": "Of an ideal gas that is trapped at every collision, and then either leaves or takes this step, on 15 sites a nm². It assumes a free way to where the path begins, which may be a ready hole in the layer, so the real chance may be orders of magnitude lower.", "collisions_per_site_and_s_at_10_Pa": [4000.0, 3600.0, 3300.0], "log10_chance_per_collision_if_the_way_in_is_free": {"rev-vdW-DF2": [-12.4, -11.1, -10.2], "r²SCAN+rVV10": [-12.5, -11.2, -10.3], "optB88-vdW": [-8.7, -8.1, -7.6], "RPBE": [-38.2, -32.4, -28.3], "range": [29.5, 24.3, 20.7], "range_without_RPBE": [3.8, 3.1, 2.7]}}}, "in_rev-vdW-DF2": {"apart": {"CoH(PF3)4*": "no bond to the slab"}, "along_the_path": {"before": {"eV_against_the_top_on_the_structures_mesh": -1.22, "parting_Co1–P11_Å": 2.07, "bonded": "no bond to the slab"}, "top": {"eV_against_the_top_on_the_structures_mesh": 0.0, "parting_Co1–P11_Å": 3.1, "bonded": "Co to 1 Co; H to 1 Co"}, "after": {"eV_against_the_top_on_the_structures_mesh": -1.12, "parting_Co1–P11_Å": 6.09, "bonded": "Co to 1 Co and 1 Si; H to 1 Co"}}, "at_the_top": {"bonds_to_the_slab_Å": {"Co1–Co(s)": [2.76], "H18–Co(s)": [1.66]}, "own_bonds_Å": {"Co1–P3": 2.05, "F2–P3": 1.59, "P3–F4": 1.59, "P3–F5": 1.58, "Co1–P7": 2.08, "F6–P7": 1.58, "P7–F8": 1.58, "P7–F9": 1.59, "F10–P11": 1.62, "P11–F12": 1.59, "P11–F13": 1.6, "Co1–P15": 2.11, "F14–P15": 1.59, "P15–F16": 1.58, "P15–F17": 1.58, "Co1–H18": 1.59}, "bader_charge_e": -0.45, "bader_charges_e": {"Co1": 0.12, "F2": -0.82, "P3": 2.35, "F4": -0.79, "F5": -0.81, "F6": -0.8, "P7": 2.35, "F8": -0.78, "F9": -0.81, "F10": -0.8, "P11": 2.24, "F12": -0.81, "F13": -0.79, "F14": -0.8, "P15": 2.32, "F16": -0.78, "F17": -0.8}, "work_function_eV": {"the_layer_alone": 5.19, "with_it": 5.43}, "wavenumbers_cm-1": "66i 29 33 40 51 53 54 65 77 80 84 89 90 96 99 116 117 124 171 176 178 203 211 212 283 295 313 318 329 336 345 351 361 374 382 439 480 484 494 572 703 750 768 773 779 783 794 803 811 823 831 858 1119 1482", "to_the_nearest_spectators_Å": ["F6–I(l) 3.27", "F12–I(l) 3.37", "F2–I(l) 3.42"]}}, "notes": ["The clean face's top is no saddle.", "In RPBE the reactant lies above the free molecule at this structure, so barriers and rates from that state mean little there."], "run_times": ["a search for a fragment's layers with the learned potential PET-MAD (144 atoms): 2,284 s on 16 vCPUs (AMD EPYC).", "anneals by molecular dynamics, and relaxations with a learned potential, and not DFT (134 atoms): 41 s on one shared H100.", "relaxations with a learned potential, and not DFT (134 atoms): 2 s on one shared H100.", "rev-vdW-DF2 relaxation of a slab in our DFT code, 5 runs (134 atoms): 81 to 245 s each on 16 vCPUs (AMD EPYC, Intel Xeon).", "rev-vdW-DF2 single point on a slab in our DFT code, with a search for lower electronic states, 4 runs (134 to 152 atoms): 124 to 4,796 s each on 16 vCPUs (Intel Xeon).", "a search for a fragment's poses with the learned potential PET-MAD (146 atoms): 1,573 s on 16 vCPUs (AMD EPYC).", "a search for a step's saddles with the learned potential PET-MAD, 2 runs (146 to 152 atoms): 3,030 to 6,113 s each on 16 vCPUs (AMD EPYC, Intel Xeon).", "a search for a fragment's poses among spectators with the learned potential PET-MAD (152 atoms): 1,026 s on 16 vCPUs (Intel Xeon).", "rev-vdW-DF2 search for a saddle and its ends in our DFT code, with the learned potential PET-MAD choosing the steps (152 atoms): 14,689 s on 16 vCPUs (Intel Xeon).", "r²SCAN+rVV10 single point on a slab in our DFT code, with a search for lower electronic states, 2 runs (134 to 152 atoms): 298 to 1,072 s each on 16 vCPUs (Intel Xeon).", "optB88-vdW single point on a slab in our DFT code, with a search for lower electronic states, 2 runs (134 to 152 atoms): 77 to 82 s each on 16 vCPUs (AMD EPYC, Intel Xeon).", "RPBE single point on a slab in our DFT code, with a search for lower electronic states, 2 runs (134 to 152 atoms): 64 to 79 s each on 16 vCPUs (AMD EPYC, Intel Xeon).", "rev-vdW-DF2 force constants of an adsorbate by finite differences in our DFT code, 3 runs (152 atoms): 2,677 to 3,733 s each on 16 vCPUs (Intel Xeon)."]}